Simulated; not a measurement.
{"formula": "Mg3Bi2", "space_group": "P-3m1", "property": "point defect", "of": {"defect": "Bi vacancy"}, "method": {"name": "r²SCAN+rVV10 supercell at one k-point, searched from several starting structures in PBEsol, corrected for its size, and set against HSE06's band edges", "program": "VASP 6.6.1, with our DFT code for the band edges and the permittivity, and pydefect 0.10.1 for the correction", "known_error": "Seven anion vacancies' levels were 0.6 eV from measured ones on average; formation energies were 0.5 eV off for Schottky and Frenkel pairs, nearly all in halides, and a like calculation of neutral oxygen vacancies was 0.8 eV off."}, "notes": ["Charges from +3 to +1 were calculated, in a supercell of 50 atoms whose images lie 10.9 Å apart. There, at one mean-value k-point, away from Γ, VASP relaxed five defect structures with PBEsol, and then, with r²SCAN+rVV10, the best at each charge that the defect held. A relaxation stops, often at its first step in the second functional, once it is predicted to gain under 4 meV more in the first or 8 meV in the second, and that gain is counted. One that runs out of steps may have up to 50 meV left. The size correction (after Kumagai and Oba) uses a static permittivity of 27 to 31 by axis, from our DFT code's perturbation theory with r²SCAN. That functional gives this crystal a direct gap of only 0.47 eV, so the permittivity is a rough one, from a coarse k-mesh that avoids the points of high symmetry.", "The remaining notes are on the crystal's structure and ground state.", "Without spin–orbit coupling, the gap in r²SCAN+rVV10 of a compound of Pb, Bi or Po can be far wider than the real one, as it is in PbTe and Bi₂Te₃.", "With spin–orbit coupling a gap in r²SCAN+rVV10 is usually too narrow, so it needn't be nearer the real one than the gap without."], "caution": "Some of these results are doubtful; see the notes after them.", "structure": {"cell": {"a": 4.647, "c": 7.373}, "sites": [["Mg", "1a", 0, 0, 0], ["Mg", "2d", "1/3", "2/3", 0.3711], ["Bi", "2d", "1/3", "2/3", 0.7773]], "relaxed_in": "r²SCAN+rVV10", "starting_structure": "a calculated one from the Materials Project"}, "values": {"host_band_gap_eV": 0.24, "stable_charges": [1, 0], "further_charges_may_be_stable": true, "transition_levels": [{"charges": "+1/0", "above_valence_band_eV": 0.24, "below_conduction_band_eV": 0.0, "kind": "shallow donor"}], "formation_energy_with_fermi_level_at_valence_band_top_eV": {"+1": 1.2, "0": 1.44}, "formation_energy_with_fermi_level_in_mid_gap_eV": 1.32, "growth_for_these_energies": {"favours_the_defect": "most", "chemical_potentials_from_elements_at_0_K_eV": {"Bi": -0.78}, "in_equilibrium_with": ["elemental Mg"]}, "opposite_growth": {"chemical_potentials_from_elements_at_0_K_eV": {"Bi": 0.0}, "in_equilibrium_with": ["elemental Bi"], "adds_to_formation_energy_eV": 0.78}}, "ground_state": {"method": "r²SCAN+rVV10", "program": "our DFT code", "energy_above_hull_meV_per_atom": 0, "magnetic_order": "none"}, "notes_on_the_results": {"notes": ["Aligned by the mean electrostatic potential, HSE06's valence-band top lies 0.14 eV below r²SCAN+rVV10's, and its conduction-band bottom 0.08 eV below r²SCAN+rVV10's, whose gap is 0.19 eV with the supercell's settings. Spin–orbit coupling is left out, and may narrow that gap by up to about 1 eV. Unless it is said below, a deep level stays put while those edges move, so its depth changes by that edge's shift.", "The level (+1/0) is shallow: no supercell had that charge, and a hydrogen-like model with a calculated band mass of 0.18 free-electron masses binds it by under 0.01 eV.", "At a charge of +1, its 7 nearest Mg (at first 2.90 to 3.15 Å away) move by up to 0.4 Å outwards and 0.5 Å inwards.", "No run was made at a charge of 0, so a deeper state there isn't ruled out. No run was made at a negative charge, since the search stops where PBEsol shows no level of the defect's own for more electrons, so such a state isn't ruled out.", "The remaining notes are on the crystal's structure and ground state.", "Spin–orbit coupling takes the ground state's density of states at the Fermi level from 0.00 to 0.03 per eV per atom."]}, "run_times": {"this_property": ["Our DFT code, r²SCAN single point, 2 runs (5 atoms): 4 s (75 k-points) and 11 s (320 k-points) on 4 vCPUs (Intel Xeon).", "Our DFT code, r²SCAN single point with band energies, 4 runs (5 atoms, 240 k-points): from 4 s (bands at 4 k-points) to 10 s (bands at 118 k-points) on 4 vCPUs, summing to 24 s.", "Our DFT code, HSE06 single point with band energies, 4 runs (5 atoms, 144 k-points): from 16 s (bands at 2 k-points) to 49 s (bands at 4 k-points) on 16 vCPUs, summing to 2.3 min.", "Our DFT code, r²SCAN single point with band energies (5 atoms, 196 k-points, bands at 4 k-points): 6 s on 4 vCPUs (Intel Xeon).", "Our DFT code, r²SCAN DFPT permittivity and Born charges with their ground state (5 atoms, 75 k-points): 2.3 min on 4 vCPUs (Intel Xeon).", "Our DFT code, r²SCAN DFPT Γ-point phonons with their ground state (5 atoms, 75 k-points): 4.1 min on 4 vCPUs (Intel Xeon).", "pydefect, finite-size charge corrections, 6 runs: 2 to 3 s each on 4 vCPUs (AMD EPYC), summing to 13 s.", "Its runs, timed or not, include those on the perfect crystal, and any on an element, but not those behind its hull of competing phases."]}}